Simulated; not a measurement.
{"formula": "Na6Pb3P4S16", "space_group": "R3m", "property": "elastic stiffness", "method": {"name": "r²SCAN, from the stresses under strains of about 1% with the atoms relaxed, at 0 K", "program": "dft", "known_error": "In our tests of r²SCAN on semiconductors and insulators without moments, the bulk modulus was typically 6% from the measured one (167 crystals), and the shear modulus 4%, mostly too high (57)."}, "notes": ["The constants are the independent ones, in Voigt's notation, with x along a and y in the plane of a and b.", "The first three moduli are a polycrystal's, as Hill's means of Reuss's and Voigt's bounds, and they give the sound speeds and the Debye temperature. The hydrostatic bulk modulus is a single crystal's, in the limit of zero pressure. The minimum conductivity is Cahill's estimate of what vibrations alone would carry in the same solid fully disordered, at high temperature, and isn't the crystal's.", "An elastically stable crystal can still have unstable vibrations.", "The values leave out spin–orbit coupling.", "The remaining notes are on the crystal's structure and ground state.", "The gap in r²SCAN is typically 20 to 30% too narrow, by our tests.", "With spin–orbit coupling a gap in r²SCAN is usually too narrow, so it needn't be nearer the real one than the gap without."], "values": {"bulk_modulus_GPa": 24.8, "shear_modulus_GPa": 14.1, "young_modulus_GPa": 35.6, "poisson_ratio": 0.26, "elastically_stable": true, "elastic_constants_GPa": {"C11": 46.5, "C12": 17.6, "C13": 13.7, "C33": 41.3, "C44": 13.5, "C14": -1.9}, "density_g_per_cm3": 3.41, "hydrostatic_bulk_modulus_GPa": 24.7, "bulk_modulus_bounds_GPa": [24.7, 24.9], "shear_modulus_bounds_GPa": [14.0, 14.3], "universal_anisotropy_index": 0.12, "bulk_over_shear_modulus": 1.76, "young_moduli_along_x_y_z_GPa": [37.4, 37.4, 35.4], "linear_compressibilities_along_x_y_z_per_TPa": [12.1, 12.1, 16.2], "longitudinal_sound_speed_km_per_s": 3.58, "transverse_sound_speed_km_per_s": 2.03, "mean_sound_speed_km_per_s": 2.26, "debye_temperature_K": 235, "minimum_lattice_thermal_conductivity_W_per_m_K": 0.52}, "measured": ["Measured on Na6Pb3(PS4)4 (β, cubic): density 3.584 g/cm³ (173 K, calculated from X-ray cell).", "Measured on Na6Pb3(PS4)4 (α (trigonal)): density 3.439 g/cm³ (173 K, from X-ray cell).", "Measured on Na6Pb3(PS4)4 (α, trigonal): density 3.439 g/cm³ (173 K, calculated from X-ray cell)."], "structure": {"cell": {"a": 19.495, "c": 6.202}, "sites": [["Na", "18c", 0.0207, 0.2365, 0], ["Pb", "9b", 0.2448, 0.7552, 0.1314], ["P", "3a", 0, 0, 0.7834], ["P", "9b", 0.1581, 0.8419, 0.4397], ["S", "3a", 0, 0, 0.4536], ["S", "9b", 0.0991, 0.9009, 0.3648], ["S", "9b", 0.169, 0.831, 0.7642], ["S", "9b", 0.2755, 0.7245, 0.5563], ["S", "18c", 0.0973, 0.3661, 0.3007]], "relaxed_in": "r²SCAN", "starting_structure": "a measured one from the Crystallography Open Database"}, "ground_state": {"method": "r²SCAN", "program": "dft", "energy_above_hull_meV_per_atom": 0, "magnetic_order": "none"}, "run_times": {"this_property": ["r²SCAN relaxation in a fixed cell for the elastic constants, 5 runs (29 atoms, 45 k-points): from 41 s (4 steps) to 73 s (6 steps) on 16 vCPUs (AMD EPYC), summing to 5.1 min."]}}